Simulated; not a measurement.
{"formula": "C5H8BF3N2", "space_group": "P2_1/m", "property": "lattice thermal conductivity", "of": {"temperature_K": 300}, "method": {"name": "the phonons' Boltzmann equation by relaxation times, with three-phonon and isotope scattering, and wave-like tunnelling between branches, on forces from r²SCAN+rVV10", "program": "The DFT code and phono3py 4.13, with our own scripts for the force constants", "known_error": "In our tests near 300 K, some in PBEsol, crystals that were too anharmonic for this method or had imaginary modes came out at 0.3 to 4 times the measured value."}, "notes": ["Hydrogen's zero-point motion is large, and its effect on the force constants is left out. An element's sites are numbered in the order in which the structure lists them.", "Wavevectors q are in the reciprocal axes of the conventional cell.", "The remaining notes are on the crystal's structure and ground state.", "In a crystal of molecules, the gap in r²SCAN+rVV10 was typically 35 to 45% narrower than by G₀W₀ in our tests."], "caution": "Some of these results are doubtful; see the notes after them.", "values": {"conductivity_W_per_m_K": null}, "structure": {"cell": {"a": 7.045, "b": 6.638, "c": 7.396, "beta": 104.91}, "sites": [["C", "2e", 0.0621, 0.25, 0.4021], ["C", "2e", 0.2166, 0.25, 0.5558], ["C", "2e", 0.261, 0.25, 0.9023], ["C", "2e", 0.6954, 0.25, 0.3457], ["C", "2e", 0.9424, 0.25, 0.6542], ["H", "2e", 0.0558, 0.25, 0.2553], ["H", "2e", 0.3725, 0.25, 0.5707], ["H", "2e", 0.4137, 0.25, 0.8965], ["H", "2e", 0.7047, 0.25, 0.2012], ["H", "4f", 0.2311, 0.1161, 0.9753], ["H", "4f", 0.3825, 0.6163, 0.6276], ["B", "2e", 0.7829, 0.25, 0.7791], ["N", "2e", 0.14, 0.25, 0.7093], ["N", "2e", 0.8952, 0.25, 0.4657], ["F", "2e", 0.8776, 0.25, 0.9705], ["F", "4f", 0.3375, 0.5781, 0.2638]], "relaxed_in": "r²SCAN+rVV10", "starting_structure": "a measured one from the Crystallography Open Database"}, "ground_state": {"method": "r²SCAN+rVV10", "program": "dft", "energy_above_hull_meV_per_atom": 183, "magnetic_order": "none"}, "notes_on_the_results": {"notes": ["The conductivity isn't settled, since the fitted force constants give imaginary phonons, among them one of 6i cm⁻¹ at q = (1/6, 0, 0) (in the Brillouin zone of P2_1/m), moving the atoms mostly along b, with 38% of its kinetic energy on C (12% on C4), 34% on F (23% on F2 and 11% on F1), 12% on H and 11% on N, which may be the fit's error or a real instability.", "With the imaginary modes simply left out, phono3py gives 2.3 W/(m K) at 300 K, as a mean over directions, with principal values from 1.2 to 2.8. That is by relaxation times and tunnelling, and without four-phonon scattering. It may be far off, and counts as no value. In our test in DFT, five real crystals with modes of up to 110i cm⁻¹ came out at 0.3 to 1.9 times their measured conductivities.", "Its harmonic spectrum, by frozen waves, leaves it unsettled whether any mode is imaginary. The lowest came out at 13i cm⁻¹ at q = (1/5, 0, 0).", "The remaining notes are on the crystal's structure and ground state.", "Its volume ends 6% smaller than in the measured structure from which it began. The calculation leaves out thermal and zero-point expansion."]}, "run_times": {"this_property": ["Drawing of randomly displaced supercells: 6 s on 4 vCPUs (AMD EPYC).", "r²SCAN+rVV10 single point, 74 runs: from 5 s (114 atoms, 4 k-points) to 42 s (190 atoms, 2×2×2 k-mesh) on 16 vCPUs, summing to 20 min.", "r²SCAN DFPT permittivity and Born charges with their ground state (38 atoms, 30 k-points, further k-points of its own for the field's response): 20 s on 16 vCPUs (Intel Xeon).", "phono3py, harmonic phonons, after a fit of force constants to given forces (38 atoms, 125 q-points): 9.6 min on 16 vCPUs (AMD EPYC).", "phono3py, phonon Boltzmann transport by relaxation times with three-phonon scattering, after a fit of force constants to given forces (38 atoms, 125 q-points): 13 min on 16 vCPUs (AMD EPYC).", "Together these used 12 vCPU-hours."]}}